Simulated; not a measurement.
{"formula": "CaMgSnCl6", "space_group": "P-31c", "property": "spin–orbit splittings at the band edges", "method": {"name": "r²SCAN with spin–orbit coupling", "program": "dft", "known_error": "In our tests on 11 semiconductors with no atom heavier than tellurium, r²SCAN's split-off energies were typically 5% under the measured ones (in Carrier and Wei, arXiv:cond-mat/0403409), while its gaps are usually too narrow, and its spin splittings have had only one test against measurement (Sakano et al., arXiv:1205.3005)."}, "notes": ["The bands, and so the gap, were made self-consistent with spin–orbit coupling, with no atom moved.", "The crystal has an inversion, which with time reversal keeps every level twofold, so no band's spins are split.", "Coordinates of k are in the reciprocal axes of the conventional cell.", "The remaining notes are on the crystal's structure and ground state.", "The gap of a halide in r²SCAN+rVV10 is typically 25 to 35% too narrow, by our tests.", "With spin–orbit coupling a gap in r²SCAN+rVV10 is usually too narrow, so it needn't be nearer the real one than the gap without."], "structure": {"cell": {"a": 6.72, "c": 12.015}, "sites": [["Ca", "2c", "1/3", "2/3", 0.25], ["Mg", "2d", "2/3", "1/3", 0.25], ["Sn", "2b", 0, 0, 0], ["Cl", "12i", 0.0239, 0.3659, 0.6299]], "relaxed_in": "r²SCAN+rVV10", "starting_structure": "a calculated one from the Alexandria database"}, "values": {"r²SCAN_gap_without_the_coupling_eV": 3.89, "r²SCAN_gap_with_the_coupling_eV": 3.68, "valence_top_at": "Γ", "conduction_bottom_at": "near k = (0.33, 0.33, 0.42)", "valence_spin_splitting_meV": 0, "valence_spin_splitting_coefficient_α_eV_Å": 0, "conduction_spin_splitting_meV": 0, "conduction_spin_splitting_coefficient_α_eV_Å": 0}, "ground_state": {"method": "r²SCAN+rVV10", "program": "dft", "energy_above_hull_meV_per_atom": 39, "magnetic_order": "none"}, "notes_on_the_results": {"notes": ["Without the coupling, the conduction edge at M has three levels within 295 meV. With it, the second pair of levels there lies 169 meV higher than the first, and the third 464 meV higher. The closest fit to one threefold level has a split-off energy of 324 meV, with the reverse of the coupling's sign in p orbitals. That doesn't count as a value, since without the coupling another level lies only 102 meV beyond them, and may be among those pairs.", "Without the coupling, the valence edge isn't a threefold level that lies clear of the other bands, so it gets no split-off energy."]}, "run_times": {"this_property": ["r²SCAN single point, 2 runs (18 atoms): 11 s (32 k-points) and 43 s (108 k-points) on 4 vCPUs (Intel Xeon).", "r²SCAN single point with band energies (18 atoms, 32 k-points, bands at 24 k-points): 17 s on 16 vCPUs (Intel Xeon).", "r²SCAN single point with band energies (18 atoms, 32 k-points, bands at 15 k-points): 47 s on 4 vCPUs (Intel Xeon).", "r²SCAN+SOC single point with band energies (18 atoms, 32 k-points, with a search for the band edges over many further k-points): 19 s on 16 vCPUs (Intel Xeon).", "Together these used 16 vCPU-minutes."]}}